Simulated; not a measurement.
{"formula": "Fr2Pu2O7", "space_group": "C2/m", "property": "relaxed structure and formation energy", "method": {"name": "r²SCAN", "program": "dft", "known_error": "On compounds of Pa to Cm in our tests, with or without rVV10, it missed over 50 measured formation enthalpies by 0.07 to 0.08 eV per atom and 147 volumes by 2.2% on average."}, "notes": ["DFT took every step of the relaxation. No distortion of lower symmetry was looked for, except any that an order of spins or orbitals brings, so the crystal may be unstable against one.", "The values with spin–orbit coupling rest on a further run, with no atom moved and the spins started along c. All the others leave it out. With Pa to Cm we haven't tested the coupling's effect on the formation energy against measurement, and it can differ much between functionals and between programs.", "The hull is built from a list of measured and predicted phases of these elements, in the same method. Most of those were relaxed by a learned potential and then loosely by DFT, which in a few left the potential's cell as it was.", "The density takes Pu's mass number as 244.", "A label such as O1 counts that element's sites, in the structure's order.", "Our list of phases has no other structure of this formula, so none was compared.", "Nearly all the compounds of Fr from which the hull is built are copies of like elements' compounds, so a missing competing phase is likelier than usual.", "A partly filled 5f shell has several states in r²SCAN, and a calculation can end in one that is up to 0.1 eV per atom above the lowest, with another gap and another ranking of the magnetic orders.", "The moments on plutonium are the spins alone, without the orbital moment, which opposes the spin and is usually as large or larger. The real moments on plutonium, and their order, may be quite different, or they may vanish.", "Francium and plutonium have no stable isotopes, so this crystal is radioactive.", "With spin–orbit coupling a gap in r²SCAN is usually too narrow, so it needn't be nearer the real one than the gap without.", "r²SCAN can choose the wrong magnetic order, or give one to a crystal that really has none."], "caution": "Some of these results are doubtful; see the notes after them.", "structure": {"cell": {"a": 14.293, "b": 4.412, "c": 7.614, "beta": 114.18}, "sites": [["Fr", "4i", 0.4046, 0, 0.6162], ["Pu", "4i", 0.1509, 0, 0.9918], ["O", "2a", 0, 0, 0], ["O", "4i", 0.0931, 0, 0.7309], ["O", "4i", 0.2066, 0, 0.2525], ["O", "4i", 0.3119, 0, 0.0025]], "relaxed_in": "r²SCAN", "before_relaxation": {"source": "a guess, made by putting other elements into another crystal's structure, with its cell estimated from like compounds, by learned potentials and a fit to DFT's volumes", "space_group": "C2/m", "cell": {"a": 14.401, "b": 4.423, "c": 7.735, "beta": 113.08}, "sites": [["Fr", "4i", 0.4008, 0, 0.6018], ["Pu", "4i", 0.1495, 0, 0.9925], ["O", "2a", 0, 0, 0], ["O", "4i", 0.0929, 0, 0.7308], ["O", "4i", 0.2031, 0, 0.2541], ["O", "4i", 0.3129, 0, 0.0026]]}}, "values": {"formation_energy_eV_per_atom": -2.564, "energy_above_hull_meV_per_atom": 0, "band_gap_eV": 0.68, "gap_is_direct": false, "least_direct_gap_eV": 0.83, "density_g_per_cm3": 7.93, "volume_Å3_per_atom": 19.91, "magnetic_order": "ferromagnetic", "kind_of_order_is_decided_in_this_method": false, "net_moment_μB_per_formula_unit": 4.0, "formation_energy_with_spin_orbit_eV_per_atom": -2.636, "band_gap_with_spin_orbit_eV": 0.56, "dimensions_of_bonding": 3, "is_polar": false, "nearest_neighbours_Å": {"Pu–O": 1.81, "Fr–O": 3.04}, "neighbours": {"Fr": "9 O at 3.04 to 3.46 Å [1 more O at 3.69 Å]", "Pu": "6 O (2 at 1.81, 1 at 2.18 and 3 at 2.27 Å, the nearest two 179° apart) [PuO₆ octahedron, uneven bonds, angles 77 to 103°]", "O1": "2 Pu at 2.18 Å (180° apart) and 4 Fr at 3.46 Å", "O2": "1 Pu at 1.81 Å and 4 Fr (2 at 3.31 and 2 at 3.45 Å)", "O3": "1 Pu at 1.81 Å and 3 Fr (1 at 3.04 and 2 at 3.11 Å)", "O4": "3 Pu at 2.27 Å"}, "shortest_distances_of_other_pairs_Å": {"Pu–Pu": 3.55, "Fr–Fr": 3.81}, "lowest_mixture_of_other_formulas": [{"formula": "FrPuO4", "space_group": "P4/mmm", "share_of_atoms": 0.545, "formation_energy_eV_per_atom": -2.366, "structure_is_by_analogy": true}, {"formula": "Fr2PuO4", "space_group": "I4/mmm", "share_of_atoms": 0.318, "formation_energy_eV_per_atom": -2.395, "structure_is_by_analogy": true}, {"formula": "PuO2", "space_group": "Fm-3m", "share_of_atoms": 0.136, "formation_energy_eV_per_atom": -3.581, "structure_is_from": "the Materials Project"}], "energy_above_that_mixture_meV_per_atom": -23}, "notes_on_the_results": {"notes": ["Through its 6 O, Pu shares edges with 2 Pu, and corners with 3 Pu (Pu–O–Pu 154 to 180°). That count leaves out Fr.", "The formation energy is relative to bcc Fr (a calculated form, as the solid has never been made), distorted δ-Pu (not its usual form, antiferromagnetic in r²SCAN, unlike the real metal) and O₂ molecules.", "The relaxed crystal is itself among the listed phases, one built by analogy with a form of Cs₂U₂O₇.", "The magnetic order is undecided, since an order that lay near or below parallel spins in rougher runs has no final run on this structure.", "The gap depends on the magnetic order: on the k-points of the final runs in r²SCAN, an order with opposed spins at +13.0 meV per Pu has a gap about 0.4 eV wider than the given order's.", "A distortion to a lower symmetry strains the crystal by up to 0.3% and shifts atoms by up to 0.03 Å, which is averaged out in the structure that is given.", "The band gap is indirect, from Γ to the zone-boundary point k = (0.5, 0.5, 0). Both edges of the gap belong to the majority spin. The least direct gap within one spin lies at the zone-boundary point k = (0.5, 0.5, 0). r²SCAN puts the filled 5f levels of plutonium too high and the empty ones too low, so the real gap may be much wider than r²SCAN's, as it was by 1.5 to 2 eV in our tests of three dioxides. Here k is in the reciprocal axes of the conventional cell.", "Spin–orbit coupling changes the gap by at most a third, and on average narrows the direct gaps by under a third of the least one, so the bands are taken not to be inverted by it."]}, "run_times": {"relaxation_and_ground_state": ["r²SCAN single point, 4 runs (11 atoms): from 36 s (96 k-points, light settings) to 1.7 min (96 k-points, spin-polarised, light settings) on 4 vCPUs (Intel Xeon), summing to 4.7 min.", "r²SCAN single point, 30 runs (spin-polarised): from 18 s (22 atoms, 48 k-points, light settings) to 5.0 min (22 atoms, 100 k-points) on 16 vCPUs (Intel Xeon), summing to 48 min.", "r²SCAN relaxation, 4 runs (spin-polarised): from 3.3 min (11 atoms, 200 k-points, 9 steps) to 7.9 min (22 atoms, 48 k-points, 6 steps) on 16 vCPUs (Intel Xeon), summing to 22 min.", "r²SCAN single point with band energies, 3 runs (11 atoms, spin-polarised): from 37 s (60 k-points, bands at 20 k-points) to 2.5 min (200 k-points, bands at 287 k-points) on 16 vCPUs (Intel Xeon), summing to 5.2 min.", "r²SCAN+SOC single point with band energies, 2 runs (11 atoms, 60 k-points): 3.5 min (bands at 20 k-points) and 9.6 min (with a search for the band edges over many further k-points) on 16 vCPUs (Intel Xeon).", "Together these used 24 vCPU-hours."]}}